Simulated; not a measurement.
{"formula": "La2NiRh3Ga4", "space_group": "P-4m2", "property": "magnetic ground state among collinear orders", "method": {"name": "r²SCAN", "program": "dft", "known_error": "On metals of V to Ni other than oxides and halides in our tests, it told rightly whether a magnet has a net moment or is an antiferromagnet in 82 of 96, made strong magnets' net moments 14% too large on average, and gave moments to 13 of 22 that have no magnetic order. Its competing phases and elements may have used any of our builds. Put on one zero, their energies agreed within 0.13 meV per atom in nine of ten, but about one magnetic run in fifty ended in another state."}, "notes": ["The moments are spins alone, and a site's is that within a sphere whose radius is about 0.4 of its atom's shortest bond.", "A label such as Rh1 counts that element's sites, in the structure's order.", "The polarisation is averaged over about 0.1 eV.", "Moments that are too large can reverse the polarisation's sign, as they do in iron.", "In our tests r²SCAN made most magnetic metals' net moments too large, a few by over half. A weak moment can be several times too large, and even a large one may not be real."], "caution": "Some of these results are doubtful; see the notes after them.", "values": {"magnetic_order": "ferromagnetic", "kind_of_order_is_decided_in_this_method": false, "net_moment_μB_per_formula_unit": 0.24, "magnetisation_T": 0.015, "site_moments_μB": {"Ni": 0.19, "Rh1": 0.08}, "spin_polarisation_at_fermi_level_percent": 14, "list_of_orders": [{"order": "spins opposed in all of the Ni–Ni pairs at 4.26 Å and all at 10.19 Å", "energy_meV_per_magnetic_atom": -1.4}, {"order": "parallel spins", "energy_meV_per_magnetic_atom": 0}, {"order": "spins opposed in none of the Ni–Ni pairs at 4.26 Å and all at 10.19 Å", "energy_meV_per_magnetic_atom": 0.4}, {"order": "spins opposed in all of the Ni–Ni pairs at 4.26 Å and none at 10.19 Å", "energy_meV_per_magnetic_atom": 1.2}]}, "structure": {"cell": {"a": 4.262, "c": 10.191}, "sites": [["La", "2g", 0, 0.5, 0.2432], ["Ni", "1a", 0, 0, 0], ["Rh", "1b", 0.5, 0.5, 0], ["Rh", "2g", 0, 0.5, 0.6316], ["Ga", "1c", 0.5, 0.5, 0.5], ["Ga", "1d", 0, 0, 0.5], ["Ga", "2g", 0, 0.5, 0.8804]], "relaxed_in": "r²SCAN", "starting_structure": "a calculated one from the Alexandria database"}, "ground_state": {"method": "r²SCAN", "program": "dft", "energy_above_hull_meV_per_atom": 40}, "notes_on_the_results": {"notes": ["By their coarse meshes of k-points, the list's energies can be several meV off.", "The magnetic order is undecided, since the lowest states are too close to rank with confidence. The values are for one of them. DFT often gives a metal weak moments that the real one lacks, so this one's may not be real.", "This is the lowest state found from seven collinear starts. The list's distances and energies, per Ni, are from rougher runs with fewer k-points, on the structure relaxed from parallel spins. With the full k-points, and relaxed only where that promised a gain, the best other state lies 0.3 meV per Ni higher. The list leaves out the state without moments, which lies at +4.1."]}}